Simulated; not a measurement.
{"formula": "FeCo4", "space_group": "I4/mmm", "property": "relaxed structure and formation energy", "method": {"name": "r²SCAN", "program": "dft", "known_error": "On magnetic metals in our tests, it missed measured formation enthalpies by 0.08 eV per atom and volumes by 2% on average. Its competing phases and elements may have used any of our builds. Put on one zero, their energies agreed within 0.13 meV per atom in nine of ten, but about one magnetic run in fifty ended in another state."}, "notes": ["The hull is built from a list of measured and predicted phases of these elements, in the same method. Most of those were relaxed by a learned potential and then loosely by DFT, which in a few left the potential's cell as it was.", "In our tests the cohesive energies of 22 transition metals missed by 0.4 eV per atom on average, and a compound carries its elements' errors in proportion.", "The states at the Fermi level are averaged over about 0.1 eV.", "A label such as Co1 counts that element's sites, in the structure's order.", "The formation energy is relative to ferromagnetic bcc Fe and ferromagnetic fcc Co (lower in r²SCAN than its usual form).", "Our list of phases has no other structure of this formula, so none was compared.", "r²SCAN puts the magnetic metals Cr, Fe and Co too low in energy beside many of their compounds, so one that has been made can seem unstable, most of all where that element is among its competing phases. In our tests, the formation energies of CoSb, Co₂P, Zr₂Co, HfCo₂, FeGe, FeSi and Cr₃Si lay about 0.1 to 0.2 eV per atom above measured ones, but those of Pt's alloys with Cr or Fe (CrPt₃, FePt, FePt₃ and Fe₃Pt) lay about as far below.", "r²SCAN can give a metal moments that are too large, or that the real one lacks, and can choose the wrong order."], "structure": {"cell": {"a": 2.811, "c": 14.125}, "sites": [["Fe", "2a", 0, 0, 0], ["Co", "4e", 0, 0, 0.202], ["Co", "4e", 0, 0, 0.3995]], "relaxed_in": "r²SCAN", "before_relaxation": {"source": "a calculated one from the Alexandria database", "space_group": "I4/mmm", "cell": {"a": 2.788, "c": 14.403}, "sites": [["Fe", "2a", 0, 0, 0], ["Co", "4e", 0, 0, 0.2012], ["Co", "4e", 0, 0, 0.4017]]}}, "values": {"formation_energy_eV_per_atom": -0.084, "energy_above_hull_meV_per_atom": 4, "cohesive_energy_eV_per_atom": 4.8, "band_gap_eV": 0.0, "states_at_fermi_level_per_eV_per_atom": 0.79, "unenhanced_sommerfeld_coefficient_mJ_per_K2_per_mol_of_atoms": 1.87, "density_g_per_cm3": 8.67, "volume_Å3_per_atom": 11.16, "magnetic_order": "ferromagnetic", "kind_of_order_is_decided_in_this_method": true, "net_moment_μB_per_formula_unit": 10.53, "dimensions_of_bonding": 3, "is_polar": false, "nearest_neighbours_Å": {"Co–Co": 2.41, "Fe–Co": 2.44}, "neighbours": {"Fe": "10 Co (8 at 2.44 and 2 at 2.85 Å) and 4 Fe at 2.81 Å", "Co1": "13 Co (8 at 2.41 to 2.45 and 5 at 2.79 to 2.81 Å) and 1 Fe at 2.85 Å", "Co2": "4 Fe at 2.44 Å and 10 Co (4 at 2.45 and 6 at 2.79 to 2.84 Å)"}, "lowest_mixture_of_other_formulas": [{"formula": "Co", "share_of_atoms": 0.533}, {"formula": "Fe3Co4", "space_group": "I4/mmm", "share_of_atoms": 0.467, "formation_energy_eV_per_atom": -0.189, "structure_is_from": "Alexandria"}], "energy_above_that_mixture_meV_per_atom": 4}, "measured": ["Measured on Fe0.2Co0.8 (alloy): saturation moment per atom 1.95 μB."], "notes_on_the_results": {"notes": ["DFT reaches this structure both by itself and after a learned potential has taken the relaxation's first steps. No distortion of lower symmetry was looked for, except any that an order of spins or orbitals brings, so the crystal may be unstable against one."]}, "run_times": {"relaxation_and_ground_state": ["The learned potential PET-OMat, first guess at the structure, which DFT may not use (5 atoms): 13 s on 4 vCPUs (Intel Xeon).", "r²SCAN single point, 18 runs: from 7 s (5 atoms, 800 k-points, light settings) to 23 s (10 atoms, 400 k-points, spin-polarised, light settings) on 4 vCPUs (AMD EPYC), summing to 4.5 min.", "r²SCAN single point, 7 runs (spin-polarised): from 8 s (10 atoms, 400 k-points, light settings) to 18 s (20 atoms, 288 k-points, light settings) on 16 vCPUs (AMD EPYC), summing to 77 s.", "r²SCAN relaxation, 2 runs (5 atoms, spin-polarised): 12 s (256 k-points, 5 steps) and 27 s (675 k-points, 7 steps) on 4 vCPUs (AMD EPYC).", "r²SCAN relaxation, 4 runs (spin-polarised): from 17 s (10 atoms, 336 k-points, 7 steps) to 33 s (20 atoms, 192 k-points, 7 steps) on 16 vCPUs (AMD EPYC), summing to 93 s.", "r²SCAN single point with band energies (5 atoms, 1,600 k-points, bands at 346 k-points, spin-polarised): 14 s on 16 vCPUs (AMD EPYC).", "Together these used 70 vCPU-minutes."]}}